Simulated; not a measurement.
{"formula": "Mg3CuAl3Si2", "space_group": "P-62m", "property": "electric field gradients and quadrupole couplings", "method": {"name": "r²SCAN", "program": "dft", "known_error": "In our tests on 74 crystals, 83 quadrupole couplings of various elements lay typically 10% from the measured ones, and within 25% four times in five, though small ones can be far off."}, "notes": ["The gradients are for atoms at rest. Vzz is the tensor's principal value of largest size. A coupling is the size of eQVzz/h, for the isotope's tabulated quadrupole moment Q (Stone, IAEA, INDC(NDS)-0833, 2021)."], "caution": "Some of these results are doubtful; see the notes after them.", "values": {"sites": {"Mg": {"Vzz_1e21_V_per_m2": -0.32, "asymmetry": 0.81, "isotope": "25Mg", "quadrupole_coupling_size_MHz": 1.54, "highest_NQR_line_MHz": 0.419}, "Cu": {"Vzz_1e21_V_per_m2": 1.02, "asymmetry": 0.0, "Vzz_axis": "along c", "isotope": "63Cu", "quadrupole_coupling_size_MHz": 5.44, "highest_NQR_line_MHz": 2.72}, "Al": {"Vzz_1e21_V_per_m2": 0.44, "asymmetry": 0.53, "isotope": "27Al", "quadrupole_coupling_size_MHz": 1.55, "highest_NQR_line_MHz": 0.444}, "Si": {"Vzz_1e21_V_per_m2": -1.15, "asymmetry": 0.0}}}, "structure": {"cell": {"a": 6.608, "c": 3.998}, "sites": [["Mg", "3f", 0.4044, 0, 0], ["Cu", "1a", 0, 0, 0], ["Al", "3g", 0.757, 0, 0.5], ["Si", "2d", "1/3", "2/3", 0.5]], "relaxed_in": "r²SCAN", "starting_structure": "a calculated one from the Alexandria database"}, "ground_state": {"method": "r²SCAN", "program": "dft", "energy_above_hull_meV_per_atom": 36, "magnetic_order": "none"}, "notes_on_the_results": {"notes": ["By Löwdin's projections, Cu's d orbitals hold 9.71 electrons, and dxy + dx²−y² − (dxz + dyz)/2 − dz² is +0.06, with z along the axis of Vzz. These counts move charge from anions to cations, so they compare only between sites with like neighbours, and to about 0.03 electron. A positive imbalance makes Vzz more positive, but uneven p orbitals, which aren't counted, often outweigh it.", "At Mg, Al and Si, a coarser mesh of k-points may change the gradient by up to a quarter, or by 0.04 × 10²¹ V/m² where it is small.", "Where the asymmetry is near 1, Vzz's sign and axis say little."]}, "run_times": {"this_property": ["r²SCAN single point with electric field gradients (9 atoms, 3,087 k-points): 14 s on 16 vCPUs (AMD EPYC).", "r²SCAN single point with electric field gradients (9 atoms, 1,600 k-points): 27 s on 4 vCPUs (AMD EPYC).", "r²SCAN single point (9 atoms, 768 k-points): 21 s on 4 vCPUs (AMD EPYC).", "Together these used 6.9 vCPU-minutes."]}}